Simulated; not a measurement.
{"material": "amorphous Al₈₃Ta₁₇ oxide", "family": "amorphous high-κ oxides", "design": {"base": "Al", "second": "Ta", "second_percent": 17, "third": null, "third_percent": 0, "fourth": null, "fourth_percent": 0, "nitrogen": 0}, "nominal_atomic_percent": {"Al": 31.09, "O": 62.55, "Ta": 6.37}, "method": "One cell of this glass, which learned potentials quenched from the melt and DFT then relaxed. One cell's values scatter about the glass's. Springs kept the hot anions from pairing. So fast a quench leaves more disorder than a real glass has, and the composition may really crystallise or unmix. VASP then calculated the cells in r²SCAN+rVV10 at one k-point, without spin. A cell counts as relaxed if no force is over 0.15 eV/Å. A learned potential proposes how the ions follow a strain or a field, and directions in which it slides are pinned. That can leave one cell's modulus a fifth too high. The moduli are Voigt's averages, an upper bound. Neighbours are counted within 1.32 times the cation's usual distance to its three nearest anions, and their means are over the cations. The mean bond length averages each kind of bond's median. The formation energy is from the elements' crystals and molecules, whose runs had their own cutoff and k-meshes, with no correction. The electrons' responses are plain r²SCAN's. The spectrum is of independent electrons on a finer mesh, with the empty bands raised by HSE06's shift. Tauc's line is fitted where α is 30,000 to 200,000 per cm, and no gap is given where it ends well below the cells' lowest transitions. The index is at 633 nm, from ε∞ in a finite field, with that spectrum's dispersion.", "check_against_measurements": {"summary": "Against measurements on dense films and bulk glasses of oxides and oxynitrides, this method's mean error, and its root-mean-square error in a change, were: density 1% low and 5% (45 cases); Young's modulus 18% low and 21% (29 cases); index 1% high and 3% (34 cases); dielectric constant κ 3% low and 37% (76 cases); Tauc gap 13% low and 23% (31 cases, and 1 with no value). Over amorphous materials of all sorts, they were 1% high and 2% for 50 bond lengths, and 1% high and 13% for 53 coordination numbers. No formation energy or thermal conductivity was compared.", "properties": {"density": {"bar": "met", "least_change_taken_as_resolved": "12%"}, "Young's modulus": {"bar": "missed, with an error in a change of 21% (23% among films), against a bar of 11% and 64% for predicting no change", "least_change_taken_as_resolved": "26%"}, "refractive index": {"bar": "missed, with an error in a change of 4.1% among films, against a bar of 3.5% and 19% for predicting no change", "least_change_taken_as_resolved": "7%"}, "dielectric constant κ": {"bar": "missed, with an error in a change of 37% (45% among films), against a bar of 15% and 90% for predicting no change", "least_change_taken_as_resolved": "57%"}, "Tauc gap": {"bar": "missed, with an error in a change of 23%, against a bar of 9% and 39% for predicting no change", "least_change_taken_as_resolved": "26%"}, "mean bond length": {"bar": "missed, with an error in a change of 2.7% among films, against a bar of 2% and 22% for predicting no change", "least_change_taken_as_resolved": "4%"}, "mean coordination number": {"bar": "missed, with an error in a change of 13% (15% among films), against a bar of 10% and 69% for predicting no change", "least_change_taken_as_resolved": "17%"}}}, "atoms_in_the_cell": {"Al": 32, "O": 63, "Ta": 6}, "density_g_per_cm3": 4.566, "youngs_modulus_gpa": 173.93, "mean_coordination": 5.105, "mean_bond_length_angstrom": 1.869, "formation_energy_ev_per_atom": -3.18, "bulk_modulus_gpa": 140.156, "shear_modulus_gpa": 67.25, "failures": [], "structure_from_the_learned_potential": {"cubic_cell_side_angstrom": 10.329, "positions_angstrom": {"Al": [[4.27, 6.317, 9.201], [9.923, 0.954, 2.343], [7.063, 0.748, 0.669], [0.891, 7.653, 5.215], [7.838, 0.468, 4.091], [3.092, 9.761, 6.13], [4.053, 7.381, 4.93], [9.862, 8.426, 9.639], [10.049, 10.252, 5.814], [7.123, 6.435, 8.114], [4.835, 4.744, 6.328], [4.095, 1.11, 0.912], [9.945, 4.92, 9.057], [9.0, 4.144, 2.008], [6.285, 3.006, 2.655], [7.857, 3.134, 9.926], [1.543, 3.117, 2.03], [9.276, 2.696, 6.812], [9.879, 1.445, 9.088], [8.611, 6.505, 0.824], [6.928, 3.187, 5.578], [5.266, 8.966, 7.672], [0.933, 5.856, 0.985], [2.794, 8.772, 9.186], [6.918, 5.855, 3.761], [7.964, 8.771, 2.096], [1.477, 0.462, 0.223], [9.15, 5.605, 5.99], [2.048, 5.126, 6.418], [7.959, 0.163, 7.667], [6.157, 7.767, 0.324], [4.705, 0.388, 3.808]], "O": [[5.445, 1.238, 10.157], [8.608, 4.595, 0.24], [3.625, 9.471, 3.162], [7.536, 4.405, 2.922], [10.134, 1.081, 0.461], [8.762, 5.704, 7.741], [3.039, 3.687, 5.985], [1.37, 1.715, 9.033], [8.214, 0.363, 2.169], [3.519, 9.678, 7.84], [7.269, 6.988, 2.029], [3.152, 9.967, 0.386], [6.075, 4.73, 5.035], [3.486, 4.78, 10.144], [7.524, 2.08, 6.961], [6.871, 7.88, 7.1], [4.881, 8.748, 5.919], [7.276, 2.536, 1.22], [0.885, 7.926, 3.482], [6.146, 0.159, 7.836], [8.287, 8.792, 3.816], [8.598, 3.949, 5.734], [6.454, 3.564, 9.053], [0.616, 5.924, 5.709], [6.941, 2.125, 4.136], [1.447, 4.585, 8.024], [9.82, 5.727, 2.024], [7.995, 10.069, 5.894], [2.097, 2.343, 3.51], [10.218, 6.55, 9.852], [0.859, 4.225, 0.09], [1.522, 0.36, 5.907], [10.134, 8.56, 6.114], [2.581, 2.187, 0.84], [7.406, 6.836, 9.796], [8.076, 6.572, 5.002], [3.586, 5.986, 5.98], [5.433, 5.675, 7.889], [3.497, 6.833, 3.247], [10.13, 2.818, 2.326], [3.854, 2.561, 8.536], [9.657, 0.771, 4.211], [8.716, 9.284, 8.707], [2.141, 7.191, 1.101], [5.38, 3.06, 6.614], [9.67, 0.953, 7.343], [4.875, 6.586, 0.67], [5.761, 7.163, 4.276], [2.532, 8.226, 5.444], [6.607, 9.332, 0.975], [0.567, 2.854, 6.023], [9.397, 3.205, 8.608], [5.131, 8.084, 9.187], [3.813, 0.908, 5.265], [7.952, 1.325, 9.449], [4.952, 1.509, 2.437], [4.945, 4.282, 2.469], [1.095, 9.278, 9.555], [2.042, 4.793, 2.149], [2.794, 7.091, 8.741], [6.219, 9.94, 4.099], [9.238, 8.266, 0.979], [1.126, 10.229, 2.039]], "Ta": [[3.794, 5.574, 1.872], [2.134, 2.14, 5.317], [2.147, 8.624, 2.393], [5.727, 2.076, 8.248], [7.008, 8.374, 5.202], [2.348, 3.399, 9.288]]}}, "structure_relaxed_by_dft": {"cubic_cell_side_angstrom": 10.245, "positions_angstrom": {"Al": [[4.233, 6.06, 9.081], [9.842, 0.9, 2.314], [6.952, 0.757, 0.684], [0.866, 7.642, 5.023], [7.764, 0.469, 4.044], [3.094, 9.755, 6.034], [4.053, 7.43, 4.776], [9.812, 8.332, 9.598], [10.122, 0.058, 5.712], [7.076, 6.335, 8.009], [4.726, 4.712, 6.241], [4.029, 1.085, 0.977], [9.85, 4.841, 9.013], [8.917, 4.071, 1.971], [6.243, 2.981, 2.648], [7.818, 3.095, 9.814], [1.529, 3.13, 2.059], [9.212, 2.705, 6.817], [9.684, 1.056, 9.0], [8.514, 6.45, 0.81], [6.842, 3.147, 5.578], [5.176, 8.844, 7.593], [0.937, 5.825, 1.011], [2.843, 8.463, 9.076], [6.863, 5.764, 3.779], [7.834, 8.708, 2.081], [1.48, 0.383, 0.239], [9.168, 5.537, 5.963], [2.159, 5.609, 6.818], [7.819, 0.211, 7.528], [6.061, 7.662, 0.33], [4.745, 0.456, 3.826]], "O": [[5.35, 1.253, 10.124], [8.496, 4.6, 0.222], [3.623, 9.504, 3.162], [7.486, 4.358, 2.918], [10.015, 0.91, 0.471], [8.703, 5.634, 7.692], [2.977, 3.914, 6.339], [1.277, 1.55, 8.953], [8.104, 0.348, 2.158], [3.421, 9.494, 7.748], [7.142, 6.941, 1.955], [3.149, 9.817, 0.481], [6.013, 4.666, 4.995], [3.397, 4.656, 10.024], [7.421, 2.054, 6.956], [6.777, 7.837, 7.103], [4.862, 8.758, 5.811], [7.262, 2.534, 1.222], [0.96, 7.734, 3.265], [6.047, 0.105, 7.849], [8.299, 8.656, 3.772], [8.522, 3.908, 5.708], [6.353, 3.545, 9.028], [0.675, 6.015, 5.801], [6.84, 2.078, 4.138], [1.234, 4.559, 8.069], [9.717, 5.673, 2.017], [7.755, 10.016, 5.807], [2.195, 2.594, 3.614], [10.145, 6.489, 9.789], [0.83, 4.117, 0.204], [1.602, 0.511, 5.869], [10.059, 8.609, 5.929], [2.503, 2.119, 0.866], [7.354, 6.889, 9.643], [8.039, 6.483, 5.005], [3.646, 6.065, 5.801], [5.41, 5.589, 7.788], [3.569, 6.929, 3.043], [10.054, 2.75, 2.316], [3.735, 2.44, 8.49], [9.562, 0.784, 4.164], [8.893, 9.465, 8.656], [2.268, 7.105, 0.877], [5.289, 3.028, 6.574], [9.553, 0.971, 7.166], [4.961, 6.298, 0.529], [5.755, 7.11, 4.213], [2.498, 8.259, 5.276], [6.492, 9.255, 0.91], [0.576, 2.872, 6.011], [9.281, 3.125, 8.6], [4.8, 7.97, 9.154], [3.88, 1.009, 5.276], [7.796, 1.29, 9.365], [4.942, 1.547, 2.433], [4.899, 4.228, 2.499], [1.182, 9.047, 9.511], [2.027, 4.827, 2.175], [2.749, 6.734, 8.263], [6.207, 9.776, 3.893], [9.128, 8.212, 0.972], [1.152, 10.143, 2.088]], "Ta": [[3.79, 5.497, 1.799], [2.24, 2.355, 5.426], [2.275, 8.555, 2.276], [5.633, 2.048, 8.226], [7.008, 8.296, 5.142], [2.179, 3.259, 9.192]]}}, "run_times": ["melt and quench on the learned potential PET-MAD-S 1.6 (with VASP's single points, to correct its pressure), 5 runs (96 to 102 atoms): 4,668 to 6,677 s each on 4 vCPUs (AMD EPYC).", "r²SCAN+rVV10 relaxation in VASP, 6 runs (96 to 102 atoms): 305 to 551 s each on 16 vCPUs (AMD EPYC).", "r²SCAN response to a field in VASP, 4 runs (96 to 102 atoms): 913 to 1,557 s each on 16 vCPUs (AMD EPYC).", "r²SCAN+rVV10 force constants in VASP, 4 runs (96 to 102 atoms): 405 to 515 s each on 16 vCPUs (AMD EPYC, Intel Xeon).", "r²SCAN+rVV10 elastic constants in VASP, 6 runs (96 to 102 atoms): 614 to 1,296 s each on 16 vCPUs (AMD EPYC).", "HSE06 levels in VASP, 4 runs (96 to 102 atoms): 93 to 208 s each on 16 vCPUs (AMD EPYC, Intel Xeon).", "r²SCAN optical spectrum in VASP, 4 runs (96 to 102 atoms): 289 to 430 s each on 16 vCPUs (AMD EPYC, Intel Xeon).", "melt and quench on the learned potential PET-MAD-S 1.6 (102 atoms): 3,416 s on 4 vCPUs (Intel Xeon)."]}